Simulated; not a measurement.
{"formula": "Sc3Mn2RhGe3", "space_group": "Amm2", "property": "relaxed structure and formation energy", "method": {"name": "r²SCAN", "program": "dft", "known_error": "On magnetic metals in our tests, it missed measured formation enthalpies by 0.08 eV per atom and volumes by 2% on average. Its competing phases and elements may have used any of our builds. Put on one zero, their energies agreed within 0.13 meV per atom in nine of ten, but about one magnetic run in fifty ended in another state."}, "notes": ["A learned potential took the relaxation's first steps, and DFT finished it. No distortion of lower symmetry was looked for, except any that an order of spins or orbitals brings, so the crystal may be unstable against one.", "The hull is built from a list of measured and predicted phases of these elements, in the same method. Most of those were relaxed by a learned potential and then loosely by DFT, which in a few left the potential's cell as it was.", "In our tests the cohesive energies of 22 transition metals missed by 0.4 eV per atom on average, and a compound carries its elements' errors in proportion.", "The states at the Fermi level are averaged over about 0.1 eV.", "A label such as Sc1 counts that element's sites, in the structure's order.", "The formation energy is relative to hcp Sc (ferromagnetic in r²SCAN, unlike the real metal; the moments lower that metal by about 40 meV per Sc atom), antiferromagnetic δ-Mn (lower in r²SCAN than its usual form), fcc Rh and diamond Ge.", "Our list of phases has no other structure of this formula, so none was compared.", "r²SCAN can give a metal moments that are too large, or that the real one lacks, and can choose the wrong order."], "caution": "Some of these results are doubtful; see the notes after them.", "structure": {"cell": {"a": 4.009, "b": 11.615, "c": 6.6}, "sites": [["Sc", "2a", 0, 0, 0], ["Sc", "4d", 0, 0.207, 0.3466], ["Mn", "4e", 0.5, 0.1186, 0.6743], ["Rh", "2b", 0.5, 0, 0.313], ["Ge", "2a", 0, 0, 0.5582], ["Ge", "4e", 0.5, 0.1672, 0.0572]], "relaxed_in": "r²SCAN", "before_relaxation": {"source": "a calculated one from the Open Quantum Materials Database", "space_group": "Amm2", "cell": {"a": 3.932, "b": 11.503, "c": 6.647}, "sites": [["Sc", "2a", 0, 0, 0], ["Sc", "4d", 0, 0.2068, 0.363], ["Mn", "4e", 0.5, 0.1186, 0.6948], ["Rh", "2b", 0.5, 0, 0.3348], ["Ge", "2a", 0, 0, 0.5821], ["Ge", "4e", 0.5, 0.1681, 0.0709]]}}, "values": {"formation_energy_eV_per_atom": -0.826, "energy_above_hull_meV_per_atom": 0, "cohesive_energy_eV_per_atom": 4.78, "band_gap_eV": 0.0, "states_at_fermi_level_per_eV_per_atom": 0.4, "unenhanced_sommerfeld_coefficient_mJ_per_K2_per_mol_of_atoms": 0.93, "density_g_per_cm3": 6.11, "volume_Å3_per_atom": 17.07, "magnetic_order": "antiferromagnetic", "kind_of_order_is_decided_in_this_method": true, "net_moment_μB_per_formula_unit": 0.0, "dimensions_of_bonding": 3, "is_polar": true, "nearest_neighbours_Å": {"Mn–Ge": 2.55, "Rh–Ge": 2.57, "Sc–Ge": 2.78}, "neighbours": {"Sc1": "5 Ge (4 at 2.82 and 1 at 2.92 Å), 2 Rh at 2.88 Å, 4 Mn at 3.25 Å and 4 Sc (2 at 3.32 and 2 at 3.55 Å)", "Sc2": "5 Ge (1 at 2.78, 2 at 2.81 and 2 at 2.84 Å), 4 Mn (2 at 3.07 and 2 at 3.12 Å), 2 Rh at 3.14 Å and 4 Sc (1 at 3.32, 2 at 3.45 and 1 at 3.55 Å)", "Mn": "4 Ge (2 at 2.55, 1 at 2.59 and 1 at 2.61 Å), 1 Rh at 2.75 Å, 1 Mn at 2.75 Å and 6 Sc (2 at 3.07, 2 at 3.12 and 2 at 3.25 Å)", "Rh": "4 Ge (2 at 2.57 and 2 at 2.58 Å), 2 Mn at 2.75 Å and 6 Sc (2 at 2.88 and 4 at 3.14 Å)", "Ge1": "4 Mn at 2.55 Å, 2 Rh at 2.58 Å and 3 Sc (2 at 2.78 and 1 at 2.92 Å)", "Ge2": "1 Rh at 2.57 Å, 2 Mn at 2.59 and 2.61 Å and 6 Sc (2 at 2.81, 2 at 2.82 and 2 at 2.84 Å)"}, "shortest_distances_of_other_pairs_Å": {"Ge–Ge": 3.82}, "lowest_mixture_of_other_formulas": [{"formula": "ScMnGe", "space_group": "Pnma", "share_of_atoms": 0.667, "formation_energy_eV_per_atom": -0.687, "structure_is_by_analogy": true}, {"formula": "ScRhGe", "space_group": "P-62m", "share_of_atoms": 0.333, "formation_energy_eV_per_atom": -1.055, "structure_is_from": "the Materials Project"}], "energy_above_that_mixture_meV_per_atom": -16}, "notes_on_the_results": {"notes": ["The relaxed crystal is itself among the listed phases, one from OQMD.", "In its magnetic order, a distortion shifts atoms by up to 0.03 Å, which is averaged out in the structure that is given."]}, "run_times": {"relaxation_and_ground_state": ["The learned potential PET-OMat, first guess at the structure, which DFT may not use (9 atoms): 10 s on 4 vCPUs (AMD EPYC).", "r²SCAN single point (9 atoms, 60 k-points, spin-polarised): 17 s on 4 vCPUs (AMD EPYC).", "r²SCAN relaxation, 6 runs (spin-polarised): from 23 s (9 atoms, 240 k-points, 6 steps) to 2.4 min (36 atoms, 84 k-points, 6 steps) on 16 vCPUs (AMD EPYC), summing to 5.5 min.", "r²SCAN single point, 14 runs (spin-polarised): from 13 s (9 atoms, 300 k-points, light settings) to 2.0 min (36 atoms, 162 k-points) on 16 vCPUs (AMD EPYC), summing to 8.6 min.", "r²SCAN single point, 4 runs (9 atoms, spin-polarised, light settings): from 27 s (300 k-points) to 36 s (288 k-points) on 4 vCPUs (AMD EPYC), summing to 2.0 min.", "r²SCAN single point with band energies (36 atoms, 162 k-points, bands at 94 k-points, spin-polarised): 4.6 min on 16 vCPUs (AMD EPYC).", "Together these used 5.1 vCPU-hours."]}}